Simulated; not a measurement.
{"formula": "GdRuO3", "space_group": "Pnma", "property": "relaxed structure and formation energy", "method": {"name": "r²SCAN", "program": "dft", "known_error": "On oxides and halides in our tests, it missed measured formation enthalpies by 0.07 eV per atom and volumes by 1% on average. Its competing phases and elements may have used any of our builds. Put on one zero, their energies agreed within 0.13 meV per atom in nine of ten, but about one magnetic run in fifty ended in another state."}, "notes": ["A learned potential took the relaxation's first steps, and DFT finished it. No distortion of lower symmetry was looked for, except any that an order of spins or orbitals brings, so the crystal may be unstable against one.", "The hull is built from a list of measured and predicted phases of these elements, in the same method. Most of those were relaxed by a learned potential and then loosely by DFT, which in a few left the potential's cell as it was.", "In our tests the cohesive energies of 22 transition metals missed by 0.4 eV per atom on average, and a compound carries its elements' errors in proportion.", "A label such as O1 counts that element's sites, in the structure's order.", "The formation energy is relative to ferromagnetic hcp Gd, hcp Ru and O₂ molecules.", "Our list of phases has no other structure of this formula, so none was compared.", "The calculation leaves out spin–orbit coupling, which is strong on Ru, and can change or remove the moments, and with them the order and any gap.", "r²SCAN can choose the wrong magnetic order, or give one to a crystal that really has none."], "caution": "Some of these results are doubtful; see the notes after them.", "values": {"formation_energy_eV_per_atom": -2.383, "energy_above_hull_meV_per_atom": 65, "cohesive_energy_eV_per_atom": 6.15, "band_gap_eV": 0.28, "gap_is_direct": false, "least_direct_gap_eV": 0.32, "density_g_per_cm3": 8.69, "volume_Å3_per_atom": 11.71, "magnetic_order": "antiferromagnetic", "kind_of_order_is_decided_in_this_method": false, "net_moment_μB_per_formula_unit": 0.0, "dimensions_of_bonding": 3, "is_polar": false, "nearest_neighbours_Å": {"Ru–O": 2.02, "Gd–O": 2.27}, "neighbours": {"Gd": "8 O at 2.27 to 2.64 Å [1 more O at 3.17 Å]", "Ru": "6 O (2 at 2.02, 2 at 2.06 and 2 at 2.11 Å) [RuO₆ octahedron, angles 85 to 95°]", "O1": "2 Ru at 2.02 Å (139° apart) and 2 Gd at 2.27 and 2.32 Å", "O2": "2 Ru at 2.06 and 2.11 Å and 3 Gd (1 at 2.31, 1 at 2.51 and 1 at 2.64 Å)"}, "shortest_distances_of_other_pairs_Å": {"Gd–Ru": 3.12, "Gd–Gd": 3.74, "Ru–Ru": 3.78}, "lowest_mixture_of_other_formulas": [{"formula": "Gd2Ru2O7", "space_group": "Fd-3m", "share_of_atoms": 0.6, "formation_energy_eV_per_atom": -2.395, "structure_is_from": "the Materials Project"}, {"formula": "Gd5Ru2O12", "space_group": "C2/m", "share_of_atoms": 0.345, "formation_energy_eV_per_atom": -2.926, "structure_is_by_analogy": true}, {"formula": "Ru", "share_of_atoms": 0.054}], "energy_above_that_mixture_meV_per_atom": 65}, "structure": {"cell": {"a": 5.944, "b": 7.57, "c": 5.205}, "sites": [["Gd", "4c", 0.0794, 0.25, 0.4679], ["Ru", "4a", 0, 0, 0], ["O", "4c", 0.4464, 0.25, 0.6222], ["O", "8d", 0.1898, 0.555, 0.6795]], "relaxed_in": "r²SCAN", "before_relaxation": {"source": "a guess, made by putting other elements into another crystal's structure, and relaxing or resizing it with learned potentials", "space_group": "Pnma", "cell": {"a": 5.838, "b": 7.621, "c": 5.279}, "sites": [["Gd", "4c", 0.0802, 0.25, 0.4688], ["Ru", "4a", 0, 0, 0], ["O", "4c", 0.4559, 0.25, 0.6206], ["O", "8d", 0.1903, 0.5558, 0.6807]]}}, "notes_on_the_results": {"notes": ["Through its 8 O, Gd shares faces with 2 Ru, edges with 4 Gd and 4 Ru, and corners with 6 Gd and 2 Ru. Through its 6 O, Ru shares faces with 2 Gd, edges with 4 Gd, and corners with 2 Gd and 6 Ru (Ru–O–Ru 139 to 143°).", "The relaxed crystal is itself among the listed phases, one built by analogy with a form of GdFeO₃.", "The magnetic order is undecided, since the lowest states are too close to rank with confidence.", "In its magnetic order, a distortion shifts atoms by up to 0.01 Å, which is averaged out in the structure that is given.", "The band gap is indirect, from a point near k = (0.31, 0.26, 0) to a point near k = (0.42, 0.5, 0.02). At their nearest, the two edges' k-points lie 0.23 Å⁻¹ apart. The least direct gap lies at a point near k = (0.33, 0.47, 0). Here k is in the reciprocal axes of the conventional cell.", "Without a U, the gap in r²SCAN of a compound with moments on an open d shell can be several times too narrow."]}, "run_times": {"relaxation_and_ground_state": ["The learned potential PET-OMat, first guess at the structure, which DFT may not use (20 atoms): 8 s on 4 vCPUs (Intel Xeon).", "r²SCAN single point (20 atoms, 54 k-points, spin-polarised): 30 s on 4 vCPUs (AMD EPYC).", "r²SCAN single point, 50 runs (spin-polarised): from 12 s (20 atoms, 120 k-points, light settings) to 2.4 min (20 atoms, 400 k-points) on 16 vCPUs (AMD EPYC), summing to 30 min.", "r²SCAN relaxation, 6 runs (spin-polarised): from 31 s (20 atoms, 180 k-points, 6 steps) to 67 s (20 atoms, 72 k-points, 6 steps) on 16 vCPUs (AMD EPYC), summing to 4.8 min.", "r²SCAN single point with band energies, 3 runs (20 atoms, 400 k-points, spin-polarised): from 59 s (bands at 35 k-points) to 2.0 min (bands at 167 k-points) on 16 vCPUs (AMD EPYC), summing to 4.5 min.", "Together these used 11 vCPU-hours."]}}